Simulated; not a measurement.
{"formula": "MgZnS2", "space_group": "P-4m2", "property": "point defect", "of": {"defect": "interstitial Mg"}, "method": {"name": "HSE06 supercell at one k-point, with the atoms held where r²SCAN left them after a search in PBEsol, and corrected for its size", "program": "VASP 6.6.1, with our DFT code for the band gap and the permittivities, and pydefect 0.10.1 for the correction", "known_error": "This sort of defect wasn't checked systematically, but donors' levels deeper than 0.1 eV were 0.3 eV from measured ones on average, and anion vacancies' 0.5 eV."}, "notes": ["Charges from +2 to 0 were calculated, in a supercell of 48 atoms whose images lie 10.3 Å apart. There, at one mean-value k-point, away from Γ, VASP relaxed seven defect structures with PBEsol, and then, with r²SCAN, the best at each charge that the defect held. A relaxation stops, often at its first step in the second functional, once it is predicted to gain under 4 meV more in the first or 8 meV in the second, and that gain is counted. One that runs out of steps may have up to 50 meV left. The size correction (after Kumagai and Oba) uses a static permittivity of 7.2 to 7.5 by axis.", "Only its likeliest places were calculated, so a lower one may have been missed. Only the nearest neighbours are listed, so longer bonds may be left out.", "The remaining notes are on the crystal's structure and ground state.", "The gap in r²SCAN is typically 20 to 30% too narrow, by our tests."], "caution": "Some of these results are doubtful; see the notes after them.", "structure": {"cell": {"a": 3.901, "c": 5.545}, "sites": [["Mg", "1a", 0, 0, 0], ["Zn", "1c", 0.5, 0.5, 0.5], ["S", "2g", 0, 0.5, 0.2626]], "relaxed_in": "r²SCAN", "starting_structure": "a calculated one from the Materials Project"}, "values": {"host_band_gap_eV": 3.81, "stable_charges": null, "transition_levels": [{"charges": "+2/0", "above_valence_band_eV": null, "below_conduction_band_eV": null}]}, "ground_state": {"method": "r²SCAN", "program": "our DFT code", "energy_above_hull_meV_per_atom": 31, "magnetic_order": "none"}, "notes_on_the_results": {"notes": ["VASP then ran HSE06 on three of the defect's structures and on the perfect cell, with the atoms held. Those are the states that were stable in r²SCAN or might become so, and the hybrid hasn't tested any other charge. The valence-band top is the perfect cell's highest level, moved by r²SCAN's step from its k-point to the true top, and the gap of 3.8 eV is HSE06's by our DFT code.", "As the Fermi level rises through the gap, the defect's charge seems to go from +2 to 0. (+2/0) isn't settled: at a charge of +1, the study in r²SCAN, with self-interaction taken out, traps its electron, and the hybrid binds it less than that study does, and by under 0.6 eV if at all, on a structure from that study. Whatever that state's energy, the charges +2 and 0 cross 3.15 eV above the valence-band top and 0.66 eV below the conduction-band bottom. The charge of 0 may not be stable at all, since the state at a charge of +1 may lie lower. No negative state was found to be stable in the gap.", "Counting from the valence-band top, the study from r²SCAN's energies, in the same gap, has (+2/+1) at 2.70 eV; (+1/0) unsettled at 3.48 eV. That study's energy at a charge of +1 isn't plain r²SCAN's, whose self-interaction tends to spread a carrier. The trapped electron's energy is taken from its orbital, as calculated in the same structure without that carrier. Not all of that study's levels are settled.", "At a charge of +2, it has 4 S at 2.34 Å. At a charge of 0, it has 4 S at 2.41 to 2.61 Å and 1 Zn at 2.51 Å, and one Zn atom has moved 0.9 Å off its site.", "With self-interaction taken out, the study in r²SCAN traps an electron 1.10 eV from the conduction-band bottom, at a charge of +1. Methods can differ by half an eV or more on such a carrier, even on one structure.", "No run was made at a negative charge, since the search stops where PBEsol shows no level of the defect's own for more electrons, so such a state isn't ruled out.", "These further numbers aren't settled. A state at a charge of +1 isn't counted, since a carrier is bound less than in r²SCAN with its self-interaction taken out. If it is counted, then by HSE06's own states, at +2, +1 and 0, the metastable (+2/+1) lies 0.54 eV below the conduction-band bottom.", "HSE06 often makes so wide a gap too narrow, by a few tenths of an eV or, in the widest, by over 2 eV, so levels may lie further from one edge or both than is given, and one just inside the true gap may be missed."]}, "run_times": {"this_property": ["Our DFT code, r²SCAN single point (4 atoms, 96 k-points): 4 s on 4 vCPUs (AMD EPYC).", "Our DFT code, HSE06 single point (4 atoms, 64 k-points): 4 s on 16 vCPUs (AMD EPYC).", "Our DFT code, r²SCAN single point with band energies (4 atoms, 216 k-points, bands at 4 k-points): 5 s on 4 vCPUs (Intel Xeon 6975P-C).", "Our DFT code, r²SCAN DFPT Γ-point phonons, permittivity and Born charges with their ground state (4 atoms, 96 k-points, further k-points of its own for the field's response): 24 s on 4 vCPUs (Intel Xeon 6975P-C).", "pydefect, finite-size charge corrections, 11 runs: 2 to 5 s each on 4 vCPUs, summing to 27 s.", "Its runs, timed or not, include those on the perfect crystal, and the semilocal search for the defect's structures."]}}